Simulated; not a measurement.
{"subject": "Diffusion of one Pd adatom on Rh(110)", "series": ["Adatoms on Rh(110), in which the adatom changes", "Pd adatoms on metals' fcc (110) faces, in which the substrate's metal changes"], "substrate": "The cell has Rh₈₄ and one adatom, in 10.69 × 11.34 Å at 90°, and is 23.5 Å high. It was cut from the fcc crystal (a = 3.780 Å in PBEsol), with close-packed rows along x, and its lowest 36 atoms are held. The clean slab was relaxed in each semilocal method, also from one random shake, which found nothing lower by over 0.02 eV. No other reconstruction was tried, whatever the real face does.", "method": {"PBEsol": "Plane-wave PAW in the DFT code, with a cutoff of 420 eV (the middle of a smooth one), 3 × 3 k-points centred on Γ, Gaussian smearing of 0.15 eV extrapolated to zero, and a dipole correction. Sites and saddles were run without spin, unless a test of each found a lower magnetic state. Each site and saddle is converged to 0.03 eV/Å on DFT's own forces, and each saddle's DFT curvature along its path is negative or nearly zero, unless a doubt says otherwise. Forces had an SCF tolerance of 1e-6 eV an atom, which is looser than the default. Each energy had the default, and the program's search for lower electronic states. In a magnetic slab that search keeps the order of the slab's moments.", "r²SCAN+rVV10": "Converged in the same way at its own lattice constant (+0.2%), with a cutoff of 450 eV. Its points began at PBEsol's, and it had no search of its own for other sites or paths.", "RPBE": "Converged in the same way at its own lattice constant (+1.9%), with a cutoff of 420 eV. Its points began at PBEsol's, and it had no search of its own for other sites or paths.", "search": "The learned potential PET-MAD-S v1.6.0, corrected to this case's 23 PBEsol points, proposed the structures. From 7 unlike places it found 1 site and traced 2 paths between sites, and 2 exchanges with one surface atom, of which DFT followed the lowest if it came within about 0.6 eV of the hops. Every energy here is DFT's, but which sites a saddle joins, and the stability of each point in other directions, rest on that corrected potential.", "left_out": "The energies have no zero-point or thermal part, and no spin–orbit coupling. The cell is neutral, and the surface has no defects but those named."}, "known_errors": ["Against 87 measured barriers on flat faces, mostly of metals, r²SCAN+rVV10's median error is 26% (0.08 eV), more often too high than too low, which misses our mark of 20%. Between cases that share an adatom or a substrate and differ by over 0.1 eV, it has the right order in 169 of 186 pairs, with a mean error of 47% of the mean difference. The measurements have errors too, and those of different laboratories sometimes differ severalfold. On the 67 that all three have, the median errors are 25% in r²SCAN+rVV10, 26% in PBEsol and 19% in RPBE.", "Against 26 measured adsorption energies of metal atoms, nearly all on metals, r²SCAN+rVV10's median error is 26% (0.53 eV; always guessing the measured median gives 15%), and it binds too strongly in 21. That misses our mark of 10%.", "A harder search from other starts, begun on another potential, was made for 24 random cases of this sort. It changed none of 31 barriers by over 0.03 eV, and 2 more had a value in only one of the searches. Rearranged structures are only met by chance, and it met one over 0.1 eV below the usual search's lowest in 1 of those cases. In one its lowest site was 1.6 eV (20%) higher.", "In 15 random cases on flat metals, two more layers with a finer k-mesh and more vacuum changed barriers by a mean of 0.01 eV (2% of their mean size) and at most 0.03 eV, and adsorption energies by a mean of 0.04 eV (1% or less of their mean size) and at most 0.14 eV. In 1 case the larger cell gave no barrier. In one more the two cells' lowest sites were unlike structures, 2.8 eV apart.", "In 11 random cases on flat metals, a wider cell changed barriers by a mean of 0.01 eV (3% of their mean size) and at most 0.07 eV, and adsorption energies by a mean of 0.04 eV (1% of their mean size) and at most 0.11 eV. In one more the two cells' lowest sites were unlike structures, 1.1 eV apart."], "meanings": "An adsorption energy is from the clean slab and the free atom, and is negative where the atom binds. A barrier for hopping is the highest saddle on the lowest route that was found from the adatom's lowest site to a copy of it, less that site's energy. A structure counts as rearranged, and not as a site, if an atom of the slab has left its place, or if the adatom lies over 2 Å below where it would touch the slab from above (by covalent radii). In an exchange the adatom takes a surface atom's place, and that atom becomes the adatom. Its barrier also counts from the lowest site.", "doubts": ["Some of these results are doubtful; see the notes after them."], "energies_eV": {"barrier for hopping, in the easiest direction": {"PBEsol": 0.629, "r²SCAN+rVV10": 0.561, "RPBE": 0.506}, "barrier for hopping, in any other direction": {"PBEsol": 1.436, "r²SCAN+rVV10": 1.376, "RPBE": 1.084}, "barrier for exchange with a surface atom": {"PBEsol": 1.084, "r²SCAN+rVV10": 1.019, "RPBE": 0.967}, "adsorption energy": {"PBEsol": -4.506, "r²SCAN+rVV10": -4.444, "RPBE": -3.268}}, "agreement_between_methods": ["The barrier for hopping spans 0.123 eV among these 3 methods, or 22% of their mean size.", "The adsorption energy spans 1.238 eV among these 3 methods, or 30% of their mean size.", "Of the easiest hop and exchange, the easiest hop is lower in PBEsol, r²SCAN+rVV10 and RPBE.", "They agree on the sign of each energy that more than one of them gives."], "rates_per_second": {"about": "At 25, 100, 250 and 400 °C, for crossing one copy of that saddle from the site that its barrier counts from, by transition-state theory with no tunnelling or recrossing. Every method takes PBEsol's prefactors, which treat the adatom alone, on a held slab, as a quantum harmonic oscillator. The prefactors haven't been checked against measurements, and an error of 0.1 eV in a barrier changes a rate 49-fold at 25 °C and 5.6-fold at 400 °C.", "hopping, in the easiest direction": {"prefactor": "1.9e12, 1.9e12, 1.9e12, 1.9e12 (from vibrations of 2.1, 3.5 and 4.7 THz at the site, and 4.1 and 4.5 THz across the saddle)", "PBEsol": "4.4e1, 6.0e3, 1.6e6, 3.7e7", "r²SCAN+rVV10": "6.2e2, 5.0e4, 7.4e6, 1.2e8", "RPBE": "5.3e3, 2.8e5, 2.5e7, 3.1e8", "fastest_over_slowest": "1.2e2, 46, 15, 8.3"}, "hopping, in any other direction": {"prefactor": "2.2e12, 2.2e12, 2.2e12, 2.2e12 (from vibrations of 2.1, 3.5 and 4.7 THz at the site, and 3.1 and 5.0 THz across the saddle)", "PBEsol": "1.2e-12, 9.0e-8, 3.3e-2, 3.9e1", "r²SCAN+rVV10": "1.2e-11, 5.8e-7, 1.2e-1, 1.1e2", "RPBE": "1.1e-6, 5.1e-3, 8.0e1, 1.7e4", "fastest_over_slowest": "8.9e5, 5.7e4, 2.5e3, 4.3e2"}, "exchange with a surface atom": {"prefactor": "1.9e12, 1.9e12, 1.9e12, 1.9e12 (assumed to be that for hopping in the easiest direction, so these rates may be tenfold off or more)", "PBEsol": "9.0e-7, 4.3e-3, 6.8e1, 1.4e4", "r²SCAN+rVV10": "1.1e-5, 3.3e-2, 2.9e2, 4.4e4", "RPBE": "8.5e-5, 1.6e-1, 9.1e2, 1.1e5", "fastest_over_slowest": "95, 38, 13, 7.5"}}, "routes_in_PBEsol": {"barrier for hopping, in the easiest direction": "The route runs along the close-packed rows. On the corrected potential the route has 1 move, of 2.7 Å, and advances by (2.7, 0.0) Å.", "barrier for hopping, in any other direction": "The route runs across the close-packed rows. On the corrected potential the route has 1 move, of 3.8 Å, and advances by (0.0, -3.8) Å.", "barrier for exchange with a surface atom": "On the corrected potential the Rh atom that is pushed out ends 4.8 Å from where the adatom was, across the close-packed rows."}, "sites_and_saddles_in_PBEsol": {"lowest site": {"place": "a hollow of the trough", "nearest_neighbours_A": "1 Rh at 2.59, 4 Rh at 2.66", "height_over_the_clean_slab's_outermost_atom_A": 1.33, "most_displaced_atom_of_the_slab": "Rh, by 0.07 Å", "adatom's_Bader_charge_e": -0.12, "adatom's_Hirshfeld_moment_muB": 0.0, "change_in_the_work_function_eV": -0.03, "atoms_around_the_adatom_A": "Pd 0.00 0.00 0.00; Rh 0.00 0.00 -2.59; Rh -1.35 1.89 -1.31; Rh 1.35 1.89 -1.31; Rh 1.35 -1.89 -1.31; Rh -1.35 -1.89 -1.31; Rh -2.68 0.00 -2.52; Rh 2.68 0.00 -2.52"}, "saddle of the hop in the easiest direction": {"energy_over_the_lowest_site_eV": 0.629, "place": "a long bridge, in the trough", "nearest_neighbours_A": "2 Rh at 2.47, 2 Rh at 2.88", "height_over_the_clean_slab's_outermost_atom_A": 1.39, "most_displaced_atom_of_the_slab": "Rh, by 0.14 Å", "adatom's_Bader_charge_e": -0.07, "adatom's_Hirshfeld_moment_muB": 0.0, "change_in_the_work_function_eV": -0.08, "adatom's_rough_share_of_the_motion_along_the_path": 0.96, "atoms_around_the_adatom_A": "Pd 0.00 0.00 0.00; Rh 0.00 2.03 -1.41; Rh 0.00 -2.03 -1.41; Rh 1.32 0.00 -2.56; Rh -1.32 0.00 -2.56; Rh -2.67 -1.91 -1.37; Rh 2.67 1.91 -1.37; Rh -2.67 1.91 -1.37; Rh 2.67 -1.91 -1.37"}, "saddle of the hop in another direction": {"energy_over_the_lowest_site_eV": 1.436, "place": "a short bridge, on a row", "nearest_neighbours_A": "2 Rh at 2.45", "height_over_the_clean_slab's_outermost_atom_A": 2.0, "most_displaced_atom_of_the_slab": "Rh, by 0.12 Å", "adatom's_Bader_charge_e": -0.06, "adatom's_Hirshfeld_moment_muB": 0.0, "change_in_the_work_function_eV": -0.21, "adatom's_rough_share_of_the_motion_along_the_path": 0.99, "atoms_around_the_adatom_A": "Pd 0.00 0.00 0.00; Rh -1.45 0.01 -1.98; Rh 1.45 0.01 -1.98; Rh 0.00 -1.86 -3.17; Rh 0.00 1.87 -3.17; Rh -1.33 -3.77 -1.99; Rh 1.33 -3.77 -1.99; Rh -1.33 3.78 -1.99; Rh 1.33 3.78 -1.99; Rh -4.04 0.01 -2.00; Rh 4.04 0.01 -2.00"}, "saddle of the exchange": {"energy_over_the_lowest_site_eV": 1.084, "nearest_neighbours_A": "1 Rh at 2.52, 1 Rh at 2.56, 1 Rh at 2.60, 1 Rh at 2.79, 1 Rh at 2.88, 1 Rh at 2.96", "height_over_the_clean_slab's_outermost_atom_A": 0.63, "most_displaced_atom_of_the_slab": "Rh, by 1.94 Å, with its neighbours 1 Rh at 2.42, 1 Rh at 2.51, 1 Pd at 2.52, 1 Rh at 2.64, 1 Rh at 2.84 Å", "adatom's_Bader_charge_e": -0.12, "adatom's_Hirshfeld_moment_muB": 0.0, "change_in_the_work_function_eV": 0.04, "adatom's_rough_share_of_the_motion_along_the_path": 0.51, "atoms_around_the_adatom_A": "Pd 0.00 0.00 0.00; Rh 0.73 -2.39 0.32; Rh -1.30 1.09 -1.92; Rh 1.43 1.07 -1.89; Rh -2.61 -0.77 -0.61; Rh 2.68 -0.86 -0.60; Rh 0.07 2.90 -0.62; Rh 0.08 -0.81 -3.18; Rh -1.20 -2.65 -1.75; Rh 1.45 -2.74 -1.97; Rh -2.60 2.95 -0.62; Rh 2.75 2.96 -0.62; Rh -2.59 -0.83 -3.19"}, "end of the exchange": {"nearest_neighbours_A": "2 Rh at 2.67, 1 Rh at 2.69, 1 Rh at 2.70, 1 Rh at 2.71, 2 Rh at 2.72, 1 Rh at 2.73", "height_over_the_clean_slab's_outermost_atom_A": 0.14, "most_displaced_atom_of_the_slab": "Rh, by 2.75 Å, with its neighbours 1 Rh at 2.49, 2 Rh at 2.53, 1 Rh at 2.66, 1 Pd at 2.69 Å", "place": "in the place of the atom that it pushed out", "adatom's_Bader_charge_e": -0.11, "adatom's_Hirshfeld_moment_muB": 0.0, "change_in_the_work_function_eV": -0.04, "atoms_around_the_adatom_A": "Pd 0.00 0.00 0.00; Rh -1.31 1.90 -1.34; Rh -1.33 -1.88 -1.36; Rh 1.54 -1.91 1.10; Rh -2.70 0.02 -0.14; Rh 1.37 1.90 -1.35; Rh 0.02 0.02 -2.72; Rh 1.36 -1.88 -1.41; Rh 2.73 -0.03 -0.10; Rh 0.02 -3.72 -0.11; Rh 0.03 3.79 -0.15; Rh -2.65 0.02 -2.72; Rh 2.70 0.02 -2.73"}}, "clean_surface": {"work_function_eV": {"PBEsol": 4.78, "r²SCAN+rVV10": 4.71, "RPBE": 4.5}, "top_layer's_d_band_centre_from_the_Fermi_level_eV": {"PBEsol": {"Rh": -1.75}}, "largest_Hirshfeld_moment_of_an_atom_muB": {"PBEsol": 0.0, "r²SCAN+rVV10": 0.97, "RPBE": 0.0}}, "free_atom": {"moment_muB": {"PBEsol": 0.0, "r²SCAN+rVV10": 0.0, "RPBE": 0.0}}, "notes_on_the_results": {"doubts": ["The clean slab is magnetic in r²SCAN+rVV10 (up to 0.97 μB on an atom), but not in PBEsol and RPBE. That magnetism may be an error of the functional, which its values then carry."]}, "run_times": ["r²SCAN+rVV10 relaxation of a bulk metal in the DFT code (1 atoms): 9 s on 8 vCPUs (AMD EPYC).", "r²SCAN+rVV10 relaxation of a clean slab (84 atoms): 2,043 s on 16 vCPUs (AMD EPYC).", "PBEsol relaxation of a bulk metal in the DFT code (1 atoms): 8 s on 8 vCPUs (AMD EPYC).", "PBEsol relaxation of a clean slab, 2 runs (84 atoms): 88 to 456 s each on 16 vCPUs (AMD EPYC).", "search for sites and paths on the learned potential PET-MAD-S v1.6.0 (85 atoms): 192 s on 8 vCPUs (AMD EPYC).", "PBEsol single points that steer the search in the DFT code, 4 runs (85 atoms): 15 to 33 s each on one H100.", "search for sites and paths on the learned potential PET-MAD-S v1.6.0, corrected to the DFT points so far, 2 runs (85 atoms): 252 to 303 s each on 8 vCPUs (AMD EPYC, Intel Xeon).", "PBEsol points that settle a minimum, and its search for lower states, in the DFT code, 2 runs (85 atoms): 32 to 55 s each on one H100.", "PBEsol points that settle a saddle, and its search for lower states, in the DFT code, 4 runs (85 atoms): 44 to 49 s each on one H100.", "PBEsol single point of a clean slab, with the search for lower states, in the DFT code (84 atoms): 378 s on 16 vCPUs (AMD EPYC).", "PBEsol states of a free atom in the DFT code (1 atoms): 14 s on 8 vCPUs (AMD EPYC).", "PBEsol single points for the adatom's vibrations in the DFT code, 3 runs (85 atoms): 22 to 35 s each on one H100.", "r²SCAN+rVV10 single point of a clean slab, with the search for lower states, in the DFT code (84 atoms): 506 s on 16 vCPUs (AMD EPYC).", "r²SCAN+rVV10 states of a free atom in the DFT code (1 atoms): 108 s on 8 vCPUs (AMD EPYC).", "r²SCAN+rVV10 points that settle a minimum, and its search for lower states, in the DFT code (85 atoms): 54 s on one H100.", "r²SCAN+rVV10 points that settle a saddle, and its search for lower states, in the DFT code, 4 runs (85 atoms): 46 to 74 s each on one H100.", "RPBE relaxation of a bulk metal in the DFT code (1 atoms): 8 s on 8 vCPUs (AMD EPYC).", "RPBE relaxation of a clean slab, 2 runs (84 atoms): 84 to 387 s each on 16 vCPUs (AMD EPYC).", "RPBE single point of a clean slab, with the search for lower states, in the DFT code (84 atoms): 395 s on 16 vCPUs (AMD EPYC).", "RPBE states of a free atom in the DFT code (1 atoms): 18 s on 8 vCPUs (AMD EPYC).", "RPBE points that settle a minimum, and its search for lower states, in the DFT code (85 atoms): 42 s on one H100.", "RPBE points that settle a saddle, and its search for lower states, in the DFT code, 4 runs (85 atoms): 44 to 50 s each on one H100."]}